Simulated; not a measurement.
{"formula": "RbK2MgBr5", "space_group": "Immm", "property": "electric field gradients and quadrupole couplings", "method": {"name": "r²SCAN+rVV10", "program": "dft", "known_error": "In our tests on 74 crystals, 83 quadrupole couplings of various elements lay typically 10% from the measured ones, and within 25% four times in five, though small ones can be far off."}, "notes": ["The gradients are for atoms at rest. Vzz is the tensor's principal value of largest size. A coupling is the size of eQVzz/h, for the isotope's tabulated quadrupole moment Q (Stone, IAEA, INDC(NDS)-0833, 2021). A site's number counts its element's sites in the structure's order.", "The remaining notes are on the crystal's structure and ground state.", "The gap of a halide in r²SCAN+rVV10 is typically 25 to 35% too narrow, by our tests."], "caution": "Some of these results are doubtful; see the notes after them.", "values": {"sites": {"Rb": {"Vzz_1e21_V_per_m2": 1.88, "asymmetry": 0.68, "isotope": "87Rb", "quadrupole_coupling_size_MHz": 6.08, "highest_NQR_line_MHz": 3.27}, "K": {"Vzz_1e21_V_per_m2": -1.05, "asymmetry": 0.27, "isotope": "39K", "quadrupole_coupling_size_MHz": 1.53, "highest_NQR_line_MHz": 0.776}, "Mg": {"Vzz_1e21_V_per_m2": 0.153, "asymmetry": 0.89, "isotope": "25Mg", "quadrupole_coupling_size_MHz": 0.736, "highest_NQR_line_MHz": 0.198}, "Br1": {"Vzz_1e21_V_per_m2": 16.2, "asymmetry": 0.01, "Vzz_axis": "along a (towards a neighbouring Mg)", "isotope": "79Br", "quadrupole_coupling_size_MHz": 121, "highest_NQR_line_MHz": 60.6}, "Br2": {"Vzz_1e21_V_per_m2": 8.52, "asymmetry": 0.39, "Vzz_axis": "towards a neighbouring Mg", "isotope": "79Br", "quadrupole_coupling_size_MHz": 63.6, "highest_NQR_line_MHz": 32.6}}}, "structure": {"cell": {"a": 5.127, "b": 7.65, "c": 15.363}, "sites": [["Rb", "2a", 0, 0, 0], ["K", "4j", 0.5, 0, 0.2927], ["Mg", "2c", 0.5, 0.5, 0], ["Br", "2d", 0.5, 0, 0.5], ["Br", "8l", 0, 0.2459, 0.3744]], "relaxed_in": "r²SCAN+rVV10", "starting_structure": "a calculated one from the Alexandria database"}, "ground_state": {"method": "r²SCAN+rVV10", "program": "dft", "energy_above_hull_meV_per_atom": 26, "magnetic_order": "none"}, "notes_on_the_results": {"notes": ["By Löwdin's projections, Br1's p orbital along the axis of Vzz holds 1.86 electrons, and the two across it 1.96 each on average; Br2's p orbital along the axis of Vzz holds 1.88 electrons, and the two across it 1.94 each on average. These counts move charge from anions to cations, so they compare only between sites with like neighbours, and to about 0.03 electron. In our tests an imbalance of under 0.2 electron followed the gradient poorly.", "Where the asymmetry is near 1, Vzz's sign and axis say little."]}, "run_times": {"this_property": ["r²SCAN+rVV10 single point with electric field gradients (9 atoms, 135 k-points): 14 s on 4 vCPUs (Intel Xeon).", "r²SCAN+rVV10 single point (9 atoms, 135 k-points): 20 s on 4 vCPUs (Intel Xeon).", "Together these used 2.3 vCPU-minutes."]}}